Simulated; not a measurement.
{"formula": "LiV2O4", "space_group": "R-3m", "property": "a calculation that gave no result", "of": {"calculation": "small strains"}, "method": {"name": "small strains, for the crystal as relaxed in r²SCAN+U (U = 1 eV on V)", "program": "The DFT code for the ground state"}, "notes": ["The remaining notes are on the crystal's structure and ground state.", "r²SCAN+U can choose the wrong magnetic order, or give one to a crystal that really has none.", "With a U, an order of the d orbitals can distort a crystal far more than it really does."], "caution": "The crystal's structure or ground state is in some doubt; see the notes after the results.", "structure": {"cell": {"a": 5.849, "c": 14.155}, "sites": [["Li", "6c", 0, 0, 0.3753], ["V", "3a", 0, 0, 0], ["V", "9d", 0.5, 0, 0.5], ["O", "6c", 0, 0, 0.2394], ["O", "18h", 0.1523, 0.8477, 0.0872]], "relaxed_in": "r²SCAN+U (U = 1 eV on V)", "starting_structure": "a measured one from the Crystallography Open Database"}, "ground_state": {"method": "r²SCAN+U", "program": "dft", "energy_above_hull_meV_per_atom": 25, "magnetic_order": "ferromagnetic"}, "notes_on_the_results": {"notes": ["A strained cell's electrons did not reach self-consistency.", "The remaining notes are on the crystal's structure and ground state.", "The crystal's structure is within 0.1 Å of space group Fd-3m.", "The crystal's relaxation began in space group Fd-3m with 14 atoms in the primitive cell, and didn't keep that symmetry.", "The V ions lie on a symmetry axis and, by a rough count from the net moment, may have their d level partly filled, and no run started from a Jahn–Teller distortion that alternates from ion to ion. So r²SCAN+U could have missed a gap that needs such a distortion, or an order of the orbitals or charges.", "The crystal comes out as a metal with its U, which suits insulators: a U favours moments, and an order of charges or orbitals that would open a gap can be missed."]}, "run_times": {"this_calculation": ["r²SCAN+U relaxation in a fixed cell for the elastic constants (14 atoms, 12×12×12 k-mesh, spin-polarised, 12 steps): 24 min on 16 vCPUs (AMD EPYC).", "r²SCAN+U relaxation in a fixed cell for the elastic constants, with its SCF unconverged, 4 runs (14 atoms, 12×12×12 k-mesh, spin-polarised): 6.5 to 12 min each on 16 vCPUs (AMD EPYC), summing to 37 min.", "Together these used 16 vCPU-hours."]}}